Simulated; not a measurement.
{"formula": "Ni4RuAl5", "space_group": "P4/mmm", "property": "Mössbauer parameters", "of": {"nucleus": "99Ru"}, "method": {"name": "r²SCAN", "program": "dft", "known_error": "In our tests its isomer shifts missed 11 measured ones by 0.06 mm/s on average, of a range of 1.9."}, "notes": ["The parameters are for atoms at rest. Velocities are for the γ ray of 89.4 keV. The coupling is eQVzz, for the excited level's tabulated quadrupole moment Q of +231 mb (Stone, IAEA, INDC(NDS)-0833, 2021).", "The isomer shift is against Ru metal, from the density at the nucleus by a straight line that is fitted to the measured shifts of 11 sites. Four of those are complex ions, which we calculated in salts of our own choice. We haven't compared this nucleus's calculated couplings with measured ones."], "structure": {"cell": {"a": 2.921, "c": 14.179}, "sites": [["Ni", "2g", 0, 0, 0.2047], ["Ni", "2g", 0, 0, 0.4003], ["Ru", "1a", 0, 0, 0], ["Al", "1d", 0.5, 0.5, 0.5], ["Al", "2h", 0.5, 0.5, 0.1028], ["Al", "2h", 0.5, 0.5, 0.3027]], "relaxed_in": "r²SCAN", "starting_structure": "a calculated one from the Alexandria database"}, "values": {"sites": {"Ru": {"isomer_shift_mm_per_s": -0.36, "quadrupole_coupling_mm_per_s": 0.43, "Vzz_1e21_V_per_m2": 5.57, "asymmetry": 0, "Vzz_axis": "along c"}}}, "ground_state": {"method": "r²SCAN", "program": "dft", "energy_above_hull_meV_per_atom": 27, "magnetic_order": "none"}, "notes_on_the_results": {"notes": ["By Löwdin's projections, Ru's d orbitals hold 7.71 electrons, and dxy + dx²−y² − (dxz + dyz)/2 − dz² is −0.06, with z along the axis of Vzz. These counts move charge from anions to cations, so they compare only between sites with like neighbours, and to about 0.03 electron. A positive imbalance makes Vzz more positive, but uneven p orbitals, which aren't counted, often outweigh it."]}, "run_times": {"this_property": ["r²SCAN single point with electric field gradients (10 atoms, 3,136 k-points): 20 s on 16 vCPUs (AMD EPYC).", "r²SCAN single point with electric field gradients (10 atoms, 1,452 k-points): 25 s on 4 vCPUs (AMD EPYC).", "r²SCAN single point (10 atoms, 864 k-points): 20 s on 4 vCPUs (AMD EPYC).", "Together these used 8.3 vCPU-minutes."]}}